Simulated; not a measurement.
{"formula": "Ba2PdHfO6", "space_group": "Fm-3m", "property": "elastic stiffness", "method": {"name": "r²SCAN, from the stresses under strains of about 1% with the atoms relaxed, at 0 K", "program": "dft", "known_error": "In our tests of r²SCAN on semiconductors and insulators without moments, the bulk modulus was typically 6% from the measured one (167 crystals), and the shear modulus 4%, mostly too high (57)."}, "notes": ["The constants are the independent ones, in Voigt's notation.", "The first three moduli are a polycrystal's, as Hill's means of Reuss's and Voigt's bounds, and they give the sound speeds and the Debye temperature. The hydrostatic bulk modulus is a single crystal's, in the limit of zero pressure. The minimum conductivity is Cahill's estimate of what vibrations alone would carry in the same solid fully disordered, at high temperature, and isn't the crystal's.", "An elastically stable crystal can still have unstable vibrations.", "The values leave out spin–orbit coupling.", "The remaining notes are on the crystal's structure and ground state.", "In our tests on compounds of Rh, Ir, Pd, Pt or Au with oxygen or a halogen, the gap in r²SCAN was typically 30 to 50% narrower than HSE06's, which may itself be too wide."], "structure": {"cell": {"a": 8.168}, "sites": [["Ba", "8c", 0.25, 0.25, 0.25], ["Pd", "4a", 0, 0, 0], ["Hf", "4b", 0.5, 0.5, 0.5], ["O", "24e", 0.2469, 0, 0]], "relaxed_in": "r²SCAN", "starting_structure": "a calculated one from the Alexandria database"}, "values": {"bulk_modulus_GPa": 168, "shear_modulus_GPa": 104, "young_modulus_GPa": 258, "poisson_ratio": 0.24, "elastically_stable": true, "elastic_constants_GPa": {"C11": 334, "C12": 85.1, "C44": 92.0}, "density_g_per_cm3": 7.99, "hydrostatic_bulk_modulus_GPa": 168, "bulk_modulus_bounds_GPa": [168, 168], "shear_modulus_bounds_GPa": [103, 105], "universal_anisotropy_index": 0.11, "bulk_over_shear_modulus": 1.62, "young_moduli_along_x_y_z_GPa": [299, 299, 299], "linear_compressibilities_along_x_y_z_per_TPa": [1.98, 1.98, 1.98], "longitudinal_sound_speed_km_per_s": 6.19, "transverse_sound_speed_km_per_s": 3.6, "mean_sound_speed_km_per_s": 4.0, "debye_temperature_K": 498, "minimum_lattice_thermal_conductivity_W_per_m_K": 1.3}, "ground_state": {"method": "r²SCAN", "program": "dft", "energy_above_hull_meV_per_atom": 25, "magnetic_order": "none"}, "run_times": {"this_property": ["r²SCAN relaxation in a fixed cell for the elastic constants, 2 runs (10 atoms, 5×5×5 k-mesh, 3 steps): 15 s each on 4 vCPUs (Intel Xeon)."]}}